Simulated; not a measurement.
{"step": "BH3* → BH2* + H*", "covered_by": "Br*, 7 in the cell, or 6.2 a nm²", "face": "Mo(110)", "about": "Part of a network of reactions for the thermal atomic layer deposition of Mo on itself. The slab was cut from the crystal at rev-vdW-DF2's lattice (a = 3.149 Å), and is 6.7 Å thick, with its lowest 50% of atoms held. In rev-vdW-DF2's tests of this slab with Cl, CO and an adatom, a finer k-mesh than the energies' moved an energy of adsorption by up to 0.03 eV (1.5%), a wider cell (where the site was the same) by 0.02 eV (0.8%), and more held layers by 0.02 eV (0.9%), where the percentages are of those energies' mean size. ", "method": "Plane-wave PAW DFT in our DFT code. rev-vdW-DF2 made the structures and vibrations, from starts that learned potentials proposed, and r²SCAN+rVV10, optB88-vdW and RPBE are single points on those structures. optB88-vdW is close kin to rev-vdW-DF2, so their agreement shows little. RPBE has no dispersion, so it binds large fragments too weakly, to the slab and to each other. A star marks what is adsorbed. Energies are electronic, with no zero-point energy unless they say so. PET-MAD ran with D3 dispersion. The slab is Mo64, with its lowest 32 atoms held, in a cell of 1.12 nm² by 22.5 Å, with a dipole correction. Its k-mesh is 2×2 shifted for structures and 3×3 for energies, which are extrapolated from a Gaussian smearing of 0.2 eV. Each energy had a search for lower electronic states. rev-vdW-DF2's also tested for a magnet, and the other methods have spin only where it found one. In a bond or a structure the slab's atoms are marked (s) and the layer's (l), and z is from the slab's highest atom under the layer alone. Atoms count as bonded within 1.22 times the sum of their covalent radii plus 0.1 Å, and hollows of different stacking aren't told apart. Wavenumbers are with the slab held still, so by the reduced mass the stretch of a bond to one of its atoms is too low, by up to about half where that atom is much the lighter. The layer is held still too, so the stretch of a heavy atom's bond to one of its light atoms can be several times too low. The layer's copies are spectators, and whatever the equation names is added to them. Every structure has that same count, which stay whole on the slab but are arranged anew, and its energy is taken against the layer alone, as its own search arranged it, which needn't be the lowest way. What is added can squeeze the spectators into the rest of a small cell, which can cost more than on a wide face at this coverage. Only a metal atom that is added, bare or in a complex, may bond to spectators, and not if one of its ligands is their like. Any other bond to one counts as another species, and so as another step. Whether such a layer would form, or last at a process's temperature, isn't tested here. Each reactant and product is at its lowest found, in a cell of its own with the whole layer.", "the_layer_alone_in_rev-vdW-DF2": {"copies_by_their_bonds": {"Br to 3 Mo": 6, "Br to 4 Mo": 1}}, "search": "The learned potential PET-MAD began 18 scans and 40 guesses with the bonds half made, tried tops in 64 further arrangements of the spectators, and refined the lowest. DFT tried 2 of its lowest paths, and a lower one may exist. Moves between sites, of the spectators too, are taken to be faster than the step.", "known_errors": ["Against 15 barriers of small molecules on Ru, Rh, Ir and NiAl, derived from measurements (three are those of functionals that match molecular beams, one of them RPBE), the mean absolute error was 0.41 eV (46% of the mean size) in rev-vdW-DF2, 0.50 (55%) in r²SCAN+rVV10, 0.35 (39%) in optB88-vdW and 0.16 (18%) in RPBE. On average rev-vdW-DF2 put the 7 from the gas 0.56 eV (77%) too low, the 5 splittings on the surface 0.29 eV (31%) too low and the 3 recombinations 0.28 eV (22%) too high. In rev-vdW-DF2, 29 differences between them of over 0.2 eV (0.87 on average) were 58% off, and 86% had the right sign. So rev-vdW-DF2 missed our pass mark (0.2 eV and 25%, with differences under 50% off and 85% right in sign). RPBE met it. Trends between faces are barely tested. No measured case had a halogen, a precursor or a large ligand, or was on Mo or a silicide.", "That check is of clean faces. Among spectators only two values were checked, water's binding among O on Ru and CO's barrier to burning among O on Rh (with 0.44 of a layer, against the measured 0.5), and the mean absolute error was 0.18 eV (20% of the mean size) in rev-vdW-DF2, 0.33 (37%) in r²SCAN+rVV10, 0.18 (21%) in optB88-vdW and 0.27 (30%) in RPBE. These are too few for a pass.", "A lower arrangement may exist. A fragment that is no step's reactant has seldom had such a start.", "Of 161 random states and tops on covered faces, a search twice as long from another seed found one lower by over 0.1 eV for 29 (18%), by 1.12 eV at most, and only a higher one for 25. It found one for 1 of the 2 that had none.", "In 14 random cases with no spin in the narrower cells, VASP's r²SCAN+rVV10 gave the saddles' heights over their two ends within 0.008 eV of this program's on average (1.0% of their mean size), and 0.04 eV at worst."], "outcome": "The top is a saddle that was converged on DFT's forces, with a negative curvature along its mode. DFT relaxations from its two sides gave the structures before and after it. Those could stop at 0.05 eV/Å, so either may be a shelf and no true minimum.", "top_above_the_reactants_eV": {"covered": {"rev-vdW-DF2": 0.15, "r²SCAN+rVV10": 0.08, "optB88-vdW": 0.24, "RPBE": 0.17, "range": "0.16 eV, 100% of their mean size (0.16 eV without RPBE)"}, "clean": {"rev-vdW-DF2": 0.4, "r²SCAN+rVV10": 0.36, "optB88-vdW": 0.42, "RPBE": 0.35}}, "top_above_the_free_molecule_eV": {"covered": {"rev-vdW-DF2": -2.16, "r²SCAN+rVV10": -2.39, "optB88-vdW": -1.93, "RPBE": -1.49, "range": "0.90 eV, 45% of their mean size (0.46 eV without RPBE)", "signs": "agree"}, "clean": {"rev-vdW-DF2": -2.57, "r²SCAN+rVV10": -2.82, "optB88-vdW": -2.39, "RPBE": -2.09}}, "top_above_the_products_eV": {"covered": {"rev-vdW-DF2": 0.43, "r²SCAN+rVV10": 0.46, "optB88-vdW": 0.48, "RPBE": 0.44, "range": "0.05 eV, 11% of their mean size (0.05 eV without RPBE)"}, "clean": {"rev-vdW-DF2": 0.59, "r²SCAN+rVV10": 0.65, "optB88-vdW": 0.59, "RPBE": 0.55}}, "reaction_energy_eV": {"covered": {"rev-vdW-DF2": -0.29, "r²SCAN+rVV10": -0.38, "optB88-vdW": -0.24, "RPBE": -0.27, "range": "0.14 eV, 47% of their mean size (0.14 eV without RPBE)", "signs": "agree"}, "clean": {"rev-vdW-DF2": -0.2, "r²SCAN+rVV10": -0.29, "optB88-vdW": -0.17, "RPBE": -0.19}}, "rise_of_the_top_from_the_clean_face_eV": {"rev-vdW-DF2": 0.41, "r²SCAN+rVV10": 0.43, "optB88-vdW": 0.46, "RPBE": 0.6, "range": "0.19 eV, 40% of their mean size (0.05 eV without RPBE)", "signs": "agree"}, "rates": {"about": "By transition-state theory, at kT/h over the highest in free energy of the top and the two sides, with no tunnelling, diffusion or count of equivalent paths. Where two fragments meet, a constant is per site, and is to be multiplied by both coverages. The adsorbate's atoms vibrate harmonically on a rigid slab, with imaginary modes and those under 50 cm⁻¹ raised to that, which understates the entropy of what is loosely bound. They leave out the layer's own vibrations and the entropy of its arrangements.", "°C": [200, 300, 400], "forward": {"rev-vdW-DF2_zero_point_change_to_the_top_eV": -0.11, "rev-vdW-DF2_prefactor_over_the_top_at_300_°C_per_s": "7.2e+12", "log10_rate_constant_per_s": {"rev-vdW-DF2": [12.4, 12.5, 12.6], "r²SCAN+rVV10": [13.0, 13.1, 13.1], "optB88-vdW": [11.4, 11.7, 11.9], "RPBE": [12.1, 12.3, 12.4], "range": [1.6, 1.4, 1.2], "range_without_RPBE": [1.6, 1.4, 1.2]}}, "backward": {"rev-vdW-DF2_zero_point_change_to_the_top_eV": -0.04, "rev-vdW-DF2_prefactor_over_the_top_at_300_°C_per_s": "6.5e+12", "log10_rate_constant_per_s": {"rev-vdW-DF2": [8.6, 9.3, 9.9], "r²SCAN+rVV10": [8.2, 9.1, 9.7], "optB88-vdW": [8.1, 8.9, 9.5], "RPBE": [8.5, 9.2, 9.8], "range": [0.5, 0.4, 0.4], "range_without_RPBE": [0.5, 0.4, 0.4]}}, "from_the_gas": {"about": "Of an ideal gas that is trapped at every collision, and then either leaves or takes this step, on 15 sites a nm². It assumes a free way to where the path begins, which may be a ready hole in the layer, so the real chance may be orders of magnitude lower.", "collisions_per_site_and_s_at_10_Pa": [22000.0, 20000.0, 18000.0], "log10_chance_per_collision_if_the_way_in_is_free": {"rev-vdW-DF2": [0.0, 0.0, 0.0], "r²SCAN+rVV10": [0.0, 0.0, 0.0], "optB88-vdW": [0.0, 0.0, 0.0], "RPBE": [0.0, 0.0, 0.0], "range": [0.0, 0.0, 0.0], "range_without_RPBE": [0.0, 0.0, 0.0]}}}, "in_rev-vdW-DF2": {"apart": {"BH3*": "B to 3 Mo; H to 1 Mo (×2)", "BH2*": "B to 3 Mo; H to 1 Mo", "H*": "H to 3 Mo"}, "along_the_path": {"before": {"eV_against_the_top_on_the_structures_mesh": -0.12, "parting_B1–H3_Å": 1.35, "bonded": "B to 3 Mo; H to 2 Mo (×2)"}, "top": {"eV_against_the_top_on_the_structures_mesh": 0.0, "parting_B1–H3_Å": 1.82, "bonded": "B to 4 Mo; H to 2 Mo (×2)"}, "after": {"eV_against_the_top_on_the_structures_mesh": -0.1, "parting_B1–H3_Å": 2.36, "bonded": "B to 4 Mo; H to 2 Mo; H to 3 Mo"}}, "at_the_top": {"bonds_to_the_slab_Å": {"B1–Mo(s)": [2.24, 2.24, 2.62, 2.74], "H2–Mo(s)": [1.94, 2.12], "H3–Mo(s)": [1.88, 1.99]}, "own_bonds_Å": {"B1–H2": 1.36, "B1–H4": 1.2}, "bader_charge_e": -0.86, "bader_charges_e": {"B1": 0.5, "H2": -0.47, "H3": -0.33, "H4": -0.56}, "work_function_eV": {"the_layer_alone": 4.38, "with_it": 4.45}, "wavenumbers_cm-1": "626i 223 381 474 602 680 871 1009 1194 1349 1480 2531", "to_the_nearest_spectators_Å": ["H3–Br(l) 3.00", "H2–Br(l) 3.30", "B1–Br(l) 3.38"], "structure_Å": "B1 0.00 0.00 1.43; H2 -0.22 1.34 1.36; H3 -1.76 -0.32 1.10; H4 0.04 -0.23 2.61; Mo(s) -0.82 -1.44 -0.09; Mo(s) -1.69 1.21 -0.17; Mo(s) 1.85 -1.28 -0.14; Mo(s) 1.10 1.26 -0.07; Br(l) -4.59 -0.61 2.06; Br(l) -0.90 4.50 2.04; Br(l) -0.93 -3.20 2.00"}}, "doubts": ["The barrier to getting through the layer from the gas has no estimate here, and may be what limits this step."], "run_times": ["a search for a fragment's layers with the learned potential PET-MAD (78 atoms): 1,186 s on 16 vCPUs (AMD EPYC).", "anneals by molecular dynamics, and relaxations with a learned potential, and not DFT (71 atoms): 87 s on one shared H100.", "relaxations with a learned potential, and not DFT (71 atoms): 1 s on one shared H100.", "rev-vdW-DF2 relaxation of a slab in our DFT code, 5 runs (71 atoms): 37 to 54 s each on 16 vCPUs (AMD EPYC).", "rev-vdW-DF2 single point on a slab in our DFT code, with a search for lower electronic states, 3 runs (71 to 75 atoms): 21 to 413 s each on 16 vCPUs (AMD EPYC).", "a search for a fragment's poses with the learned potential PET-MAD (68 atoms): 85 s on 16 vCPUs (AMD EPYC).", "a search for a step's saddles with the learned potential PET-MAD, 2 runs (68 to 75 atoms): 258 to 380 s each on 16 vCPUs (AMD EPYC).", "a search for a fragment's poses among spectators with the learned potential PET-MAD (75 atoms): 144 s on 16 vCPUs (Intel Xeon).", "rev-vdW-DF2 search for a saddle and its ends in our DFT code, with the learned potential PET-MAD choosing the steps (75 atoms): 1,289 s on 16 vCPUs (Intel Xeon).", "r²SCAN+rVV10 single point on a slab in our DFT code, with a search for lower electronic states, 2 runs (71 to 75 atoms): 128 to 138 s each on 16 vCPUs (AMD EPYC).", "optB88-vdW single point on a slab in our DFT code, with a search for lower electronic states, 2 runs (71 to 75 atoms): 43 to 65 s each on 16 vCPUs (AMD EPYC).", "RPBE single point on a slab in our DFT code, with a search for lower electronic states, 2 runs (71 to 75 atoms): 32 to 62 s each on 16 vCPUs (AMD EPYC).", "rev-vdW-DF2 force constants of an adsorbate by finite differences in our DFT code (75 atoms): 806 s on 16 vCPUs (Intel Xeon)."]}